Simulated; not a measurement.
{"formula": "Tl3SiTe3", "space_group": "P-1", "property": "orbital make-up of the electronic states", "method": {"name": "r²SCAN+rVV10, with Löwdin's projections of the states", "program": "our DFT code", "known_error": "In our tests on 61 crystals, our DFT code and VASP agreed within 0.05 eV on a centre and 1 point on a share nine times in ten, but another choice of orbitals often changes a share by 10 to 60% of itself, and typically moves a centre by 0.1 eV, or by 0.3 for an early metal's d and 0.7 for a metal's p."}, "notes": ["Our DFT code projects the states on free atoms' orbitals, made orthogonal by Löwdin's method, and our own script averages over energy, so counts and shares are approximate.", "A shell's centre is the mean energy of the middle 80% of its filled states, over all its element's atoms, and its marks are the means around their 10% and 90% points. Its count includes its share of the bonds, so a formally empty shell has one too.", "Energies are from the valence-band top, and states are counted down to −17 eV. A shell may have gaps between its marks, so its centre is a mean and needn't be a level. Weight in a distant band can pull a mark far out, and the centre too.", "The shares of the highest filled and the lowest empty state are means over any states that are degenerate with them. Those within 0.3 eV can differ, since a flatter band nearby can outweigh that state.", "The rest of the states lies in shells that aren't named, such as most elements' outer s, or in no orbital, as between the atoms.", "These states are calculated without spin–orbit coupling, which would split Te 5p and Tl 6p.", "The remaining notes are on the crystal's structure and ground state.", "Without spin–orbit coupling, a narrow gap in r²SCAN+rVV10 of a compound of Sb, Te, Hg or Tl can be too wide as well as too narrow.", "With spin–orbit coupling a gap in r²SCAN+rVV10 is usually too narrow, so it needn't be nearer the real one than the gap without."], "caution": "The crystal's structure or ground state is in some doubt; see the notes after the results.", "values": {"filled_shells": {"Tl 6s": {"electrons_per_atom": 1.9, "centre_eV": -4.97, "lower_mark_eV": -6.5, "upper_mark_eV": -1.3}, "Tl 6p": {"electrons_per_atom": 1.1, "centre_eV": null, "lower_mark_eV": null, "upper_mark_eV": -0.9}, "Si 3p": {"electrons_per_atom": 2.6, "centre_eV": null, "lower_mark_eV": null, "upper_mark_eV": -1.8}, "Te 5s": {"electrons_per_atom": 1.7, "centre_eV": -10.67, "lower_mark_eV": -12.2, "upper_mark_eV": -6.0}, "Te 5p": {"electrons_per_atom": 4.3, "centre_eV": -2.12, "lower_mark_eV": -5.5, "upper_mark_eV": -0.6}}, "shares_within_0.3_eV_of_the_valence_band_top_percent": {"Te 5p": 66, "Tl 6s": 20, "Tl 6p": 9, "Si 3p": 2, "Te 5s": 1, "the rest": 2}, "shares_within_0.3_eV_of_the_conduction_band_bottom_percent": {"Tl 6p": 55, "Te 5p": 15, "Si 3p": 8, "Te 5s": 6, "Tl 6s": 3, "the rest": 14}, "shares_of_the_highest_filled_state_percent": {"Te 5p": 68, "Tl 6s": 18, "Tl 6p": 10, "Si 3p": 1, "Te 5s": 1, "the rest": 1}, "shares_of_the_lowest_empty_state_percent": {"Tl 6p": 55, "Te 5p": 13, "Si 3p": 10, "Te 5s": 5, "Tl 6s": 3, "the rest": 14}}, "structure": {"cell": {"a": 9.419, "b": 9.668, "c": 10.489, "alpha": 89.21, "beta": 83.99, "gamma": 79.21}, "sites": [["Tl", "2i", 0.0121, 0.3829, 0.358], ["Tl", "2i", 0.1429, 0.2198, 0.9156], ["Tl", "2i", 0.1797, 0.7124, 0.2364], ["Tl", "2i", 0.3064, 0.8516, 0.8408], ["Tl", "2i", 0.4039, 0.038, 0.3554], ["Tl", "2i", 0.4037, 0.4344, 0.6533], ["Si", "2i", 0.0759, 0.9816, 0.5823], ["Si", "2i", 0.4118, 0.4287, 0.0125], ["Te", "2i", 0.0786, 0.0693, 0.2189], ["Te", "2i", 0.1846, 0.2001, 0.5941], ["Te", "2i", 0.1897, 0.5581, 0.9177], ["Te", "2i", 0.2777, 0.7738, 0.5245], ["Te", "2i", 0.37, 0.3798, 0.248], ["Te", "2i", 0.4947, 0.7973, 0.1081]], "relaxed_in": "r²SCAN+rVV10", "starting_structure": "a calculated one from the Materials Project"}, "ground_state": {"method": "r²SCAN+rVV10", "program": "our DFT code", "energy_above_hull_meV_per_atom": 0, "magnetic_order": "none"}, "notes_on_the_results": {"notes": ["Part of Tl 6p lies far down, among the s bands, which pull its lower mark down to −11.2 eV, and can pull its centre too, which comes out at −3.55 eV, so neither is given as a value.", "Part of Si 3p lies far down, among the s bands, which pull its lower mark down to −11.0 eV, and can pull its centre too, which comes out at −4.72 eV, so neither is given as a value.", "The remaining notes are on the crystal's structure and ground state.", "The ground state's band edges weren't searched for again with spin–orbit coupling, so its gap with that may be too wide."]}, "run_times": {"this_property": ["Our DFT code, r²SCAN+rVV10 single point with density of states (28 atoms, 3×3×3 k-mesh, 6×6×6 k-mesh for the density of states): 6.2 min on 16 vCPUs (Intel Xeon)."]}}